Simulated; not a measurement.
{"formula": "SrCuScSe2S", "space_group": "Cmcm", "property": "infrared spectrum", "method": {"name": "r²SCAN, from the harmonic vibrations at Γ and the Born charges", "program": "dft", "known_error": "In our tests of r²SCAN on 200 measured infrared and Raman lines of 41 crystals, half of the frequencies were within 1.6% and nine in ten within 7%, soft ones worst, but no intensity was compared with a measurement."}, "notes": ["By symmetry, the optical modes are 5Ag + 4B1g + B2g + 5B3g, seen in Raman spectra alone; 6B1u + 6B2u + 4B3u, seen in infrared spectra alone; and 2Au, seen in neither.", "Only a few kinds of bond are examined in naming a mode's motion, so it may also stretch others.", "The lines are at their harmonic, transverse frequencies. Stability away from Γ wasn't calculated. Intensities are areas, averaged over directions and for a mole of the formula as it's written. A relative one has the largest as 100, and is null where symmetry forbids the line. Brackets give the direction of the field that is absorbed. Only the main shares of the kinetic energy are given.", "The remaining notes are on the crystal's structure and ground state.", "r²SCAN puts Cu's and Ag's filled d levels too high, so such a compound's gap is typically 0.6 to 1.1 eV too narrow, and can close."], "structure": {"cell": {"a": 3.935, "b": 13.292, "c": 9.914}, "sites": [["Sr", "4c", 0, 0.2606, 0.25], ["Cu", "4c", 0, 0.5253, 0.25], ["Sc", "4a", 0, 0, 0], ["Se", "8f", 0, 0.3635, 0.5564], ["S", "4c", 0, 0.9319, 0.25]], "relaxed_in": "r²SCAN", "starting_structure": "a calculated one from the Open Quantum Materials Database"}, "values": {"infrared_active_lines": 16, "strongest_line_cm-1": 168, "its_intensity_km_per_mol": 689, "total_intensity_km_per_mol": 2361, "highest_polar_longitudinal_frequency_cm-1": 309, "lines": [{"frequency_cm-1": 71, "symmetry": "B1g", "relative_intensity": null, "raman_active": true, "kinetic_energy": "Cu 50%, Sr 36%"}, {"frequency_cm-1": 73, "symmetry": "B1u (∥ c)", "relative_intensity": 0, "raman_active": false, "kinetic_energy": "Se 46%, Sr 26%"}, {"frequency_cm-1": 75, "symmetry": "Au", "relative_intensity": null, "raman_active": false, "kinetic_energy": "Se 80%, Sc 20%"}, {"frequency_cm-1": 79, "symmetry": "Ag", "relative_intensity": null, "raman_active": true, "kinetic_energy": "Cu 41%, Sr 34%, Se 16%"}, {"frequency_cm-1": 83, "symmetry": "B3u (∥ a)", "relative_intensity": 0, "raman_active": false, "kinetic_energy": "Cu 66%, Se 23%"}, {"frequency_cm-1": 93, "symmetry": "B1g", "relative_intensity": null, "raman_active": true, "kinetic_energy": "Sr 44%, Cu 37%, Se 17%"}, {"frequency_cm-1": 94, "symmetry": "B3g", "relative_intensity": null, "raman_active": true, "kinetic_energy": "Cu 56%, Se 30%"}, {"frequency_cm-1": 100, "symmetry": "B3g", "relative_intensity": null, "raman_active": true, "kinetic_energy": "Sr 75%, Se 21%"}, {"frequency_cm-1": 106, "symmetry": "B1u (∥ c)", "relative_intensity": 7, "raman_active": false, "kinetic_energy": "Sr 48%, Se 40%"}, {"frequency_cm-1": 108, "symmetry": "B3u (∥ a)", "relative_intensity": 3, "raman_active": false, "kinetic_energy": "Sr 75%"}, {"frequency_cm-1": 110, "symmetry": "Ag", "relative_intensity": null, "raman_active": true, "kinetic_energy": "Sr 59%, Se 21%, Cu 19%"}, {"frequency_cm-1": 112, "symmetry": "B2u (∥ b)", "relative_intensity": 3, "raman_active": false, "kinetic_energy": "Cu 47%, Se 35%"}, {"frequency_cm-1": 122, "symmetry": "B2u (∥ b)", "relative_intensity": 29, "raman_active": false, "kinetic_energy": "Sr 61%, Se 36%"}, {"frequency_cm-1": 125, "symmetry": "B1u (∥ c)", "relative_intensity": 17, "raman_active": false, "kinetic_energy": "Sc 49%, Cu 32%"}, {"frequency_cm-1": 125, "symmetry": "B2g", "relative_intensity": null, "raman_active": true, "kinetic_energy": "Se 100%"}, {"frequency_cm-1": 134, "symmetry": "B1g", "relative_intensity": null, "raman_active": true, "kinetic_energy": "Se 80%, Sr 19%"}, {"frequency_cm-1": 149, "symmetry": "B3g", "relative_intensity": null, "raman_active": true, "kinetic_energy": "Se 81%"}, {"frequency_cm-1": 165, "symmetry": "Au", "relative_intensity": null, "raman_active": false, "kinetic_energy": "Sc 80%, Se 20%"}, {"frequency_cm-1": 168, "symmetry": "B3u (∥ a)", "relative_intensity": 100, "raman_active": false, "kinetic_energy": "Sc 73%, Se 25%"}, {"frequency_cm-1": 168, "symmetry": "Ag", "relative_intensity": null, "raman_active": true, "kinetic_energy": "Se 93%"}, {"frequency_cm-1": 171, "symmetry": "B2u (∥ b)", "relative_intensity": 0, "raman_active": false, "kinetic_energy": "Se 48%, Cu 27%, Sc 24%", "motion": "stretches Cu–Se"}, {"frequency_cm-1": 177, "symmetry": "B1u (∥ c)", "relative_intensity": 55, "raman_active": false, "kinetic_energy": "Se 43%, Cu 36%, Sc 18%", "motion": "stretches Cu–Se"}, {"frequency_cm-1": 192, "symmetry": "Ag", "relative_intensity": null, "raman_active": true, "kinetic_energy": "Se 62%, Cu 35%", "motion": "stretches Cu–Se"}, {"frequency_cm-1": 196, "symmetry": "B3g", "relative_intensity": null, "raman_active": true, "kinetic_energy": "Se 65%, Cu 34%", "motion": "stretches Cu–Se"}, {"frequency_cm-1": 229, "symmetry": "B2u (∥ b)", "relative_intensity": 0, "raman_active": false, "kinetic_energy": "Sc 43%, Se 25%, S 24%"}, {"frequency_cm-1": 233, "symmetry": "B1u (∥ c)", "relative_intensity": 36, "raman_active": false, "kinetic_energy": "S 59%, Sc 33%"}, {"frequency_cm-1": 241, "symmetry": "B1u (∥ c)", "relative_intensity": 34, "raman_active": false, "kinetic_energy": "Sc 65%, Se 16%"}, {"frequency_cm-1": 258, "symmetry": "B2u (∥ b)", "relative_intensity": 9, "raman_active": false, "kinetic_energy": "Sc 83%"}, {"frequency_cm-1": 262, "symmetry": "Ag", "relative_intensity": null, "raman_active": true, "kinetic_energy": "S 88%"}, {"frequency_cm-1": 269, "symmetry": "B1g", "relative_intensity": null, "raman_active": true, "kinetic_energy": "S 88%", "motion": "stretches Cu–S"}, {"frequency_cm-1": 271, "symmetry": "B2u (∥ b)", "relative_intensity": 28, "raman_active": false, "kinetic_energy": "S 64%, Sc 29%"}, {"frequency_cm-1": 272, "symmetry": "B3u (∥ a)", "relative_intensity": 21, "raman_active": false, "kinetic_energy": "S 86%", "motion": "stretches Cu–S"}, {"frequency_cm-1": 272, "symmetry": "B3g", "relative_intensity": null, "raman_active": true, "kinetic_energy": "S 95%"}]}, "ground_state": {"method": "r²SCAN", "program": "dft", "energy_above_hull_meV_per_atom": 0, "magnetic_order": "none"}, "notes_on_the_results": {"notes": ["The Born charges, as means over directions and each element's atoms, are 2.84 for Sr, 0.31 for Cu, 3.94 for Sc, −2.38 for Se and −2.34 for S. A line's dipole needn't follow from the mean Born charges, since their principal values run from 2.38 to 3.51 for Sr, from 2.32 to 4.79 for Sc, from −2.81 to −1.88 for Se and from −3.44 to −1.78 for S."]}, "run_times": {"this_property": ["r²SCAN DFPT Γ-point phonons, permittivity and Born charges with their ground state (12 atoms, 96 k-points, further k-points of its own for the field's response): 53 s on 16 vCPUs (AMD EPYC)."]}}